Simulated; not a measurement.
{"formula": "Cs3In3(PO4)4", "space_group": "C2/c", "property": "band gap", "method": {"name": "HSE06, without phonons or spin–orbit coupling, but for the values that name the coupling", "program": "dft", "known_error": "In our tests on crystals other than halides to which it gave 4 to 6 eV, HSE06 missed 14 measured band gaps by 0.4 eV on average, nearly always too narrow, and 28 edges of absorption by as much, either way."}, "notes": ["Coordinates of k are in the reciprocal axes of the conventional cell."], "structure": {"cell": {"a": 16.485, "b": 10.112, "c": 9.997, "beta": 91.5}, "sites": [["Cs", "4c", 0.25, 0.25, 0], ["Cs", "8f", 0.1134, 0.0561, 0.6855], ["In", "4e", 0, 0.5842, 0.25], ["In", "8f", 0.1465, 0.3187, 0.3312], ["P", "8f", 0.0108, 0.2855, 0.0613], ["P", "8f", 0.1993, 0.4153, 0.6447], ["O", "8f", 0.0293, 0.4174, 0.3857], ["O", "8f", 0.0379, 0.2927, 0.916], ["O", "8f", 0.0598, 0.185, 0.4263], ["O", "8f", 0.085, 0.2488, 0.1485], ["O", "8f", 0.1164, 0.3633, 0.6841], ["O", "8f", 0.208, 0.419, 0.4915], ["O", "8f", 0.2127, 0.4452, 0.2031], ["O", "8f", 0.2337, 0.1738, 0.2939]], "relaxed_in": "r²SCAN", "starting_structure": "a measured one from the Crystallography Open Database"}, "values": {"band_gap_eV": 5.19, "gap_type": "indirect, but nearly direct", "valence_top_at": "zone-boundary point k = (0.5, 0.5, −0.5)", "conduction_bottom_at": "Γ", "least_direct_gap_eV": 5.21, "least_direct_gap_at": "Γ", "band_gap_with_spin_orbit_eV": 5.19}, "ground_state": {"method": "r²SCAN", "program": "dft", "energy_above_hull_meV_per_atom": 0, "band_gap_eV": 4.04, "magnetic_order": "none"}, "notes_on_the_results": {"notes": ["Spin–orbit coupling doesn't change the gap in r²SCAN on this structure, and so is taken not to change HSE06's."]}, "run_times": {"this_property": ["HSE06 single point with band energies (52 atoms, 9 k-points, bands at 5 k-points): 36 s on 32 vCPUs (AMD EPYC).", "r²SCAN+SOC single point with band energies (52 atoms, 18 k-points, with a search for the band edges over many further k-points): 35 s on 16 vCPUs (AMD EPYC).", "Together these used 29 vCPU-minutes.", "Of these, the runs added for a study of the band edges with spin–orbit coupling (methods run: r²SCAN+SOC) used 9.3 vCPU-minutes.", "A calculation may also rest on runs that weren't added for it."]}}